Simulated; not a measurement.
{"formula": "Y2Zn16Al", "space_group": "R3m", "property": "plasma frequency and Fermi velocity", "method": {"name": "r²SCAN", "program": "The DFT code and BoltzTraP2 26.3.1", "known_error": "In our tests on 28 metals, its plasma frequencies missed the measured ones by 13% in the median and were mostly too high, most of all in the magnets Fe and FeSn, at 1.7 and 2.6 times the measured."}, "notes": ["BoltzTraP2 interpolated the bands from 1572 irreducible k-points. The sums over the Fermi surface are at 300 K, without spin–orbit coupling. The plasma frequency is Drude's, unscreened. All electrons are taken to have one mean free path λ, which isn't calculated. Correlations that make electrons heavier are left out."], "structure": {"cell": {"a": 8.877, "c": 12.961}, "sites": [["Y", "3a", 0, 0, 0], ["Y", "3a", 0, 0, 0.329], ["Zn", "3a", 0, 0, 0.5631], ["Zn", "9b", 0.1621, 0.8379, 0.1515], ["Zn", "9b", 0.1654, 0.8346, 0.4978], ["Zn", "9b", 0.1711, 0.8289, 0.8446], ["Zn", "18c", 0.0362, 0.3695, 0.331], ["Al", "3a", 0, 0, 0.7613]], "relaxed_in": "r²SCAN", "starting_structure": "a calculated one from the Alexandria database"}, "values": {"plasma_frequency_eV": 4.29, "rms_fermi_velocity_1e5_m_per_s": 7.82, "resistivity_times_mean_free_path_1e-16_ohm_m2": 22.1, "lowest_plasma_frequency_eV": 4.08, "highest_plasma_frequency_eV": 4.69, "resistivity_times_mean_free_path_along_best_axis_1e-16_ohm_m2": 19.4, "resistivity_times_mean_free_path_along_worst_axis_1e-16_ohm_m2": 23.8}, "ground_state": {"method": "r²SCAN", "program": "dft", "energy_above_hull_meV_per_atom": 0, "magnetic_order": "none"}, "notes_on_the_results": {"notes": ["The plasma frequency is 4.08 eV in the ab plane and 4.69 along c, with a root mean square of 4.29. On their own k-mesh, these sums have 0.18 states per eV and atom at the Fermi level.", "The resistivity times λ is 23.8 × 10⁻¹⁶ Ω m² in the ab plane and 19.4 along c, with a harmonic mean of 22.1."]}, "run_times": {"this_property": ["r²SCAN single point with band energies, 9 runs (19 atoms, 175 k-points): from 19 s (bands at 44 k-points) to 4.3 min (bands at 1,572 k-points) on 16 vCPUs (AMD EPYC), summing to 12 min.", "BoltzTraP2, band interpolation and Boltzmann transport, 5 runs (19 atoms): from 5 s (3 bands, 44 irreducible k-points) to 21 s (5 bands, 1,572 irreducible k-points) on 4 vCPUs (AMD EPYC), summing to 53 s.", "Together these used 3.2 vCPU-hours."]}}